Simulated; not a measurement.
{"material": "amorphous Si₀.₈Tm₀.₂O₁.₉ on 4H-SiC", "family": "amorphous insulators on GaN and silicon carbide", "design": {"channel": "4H-SiC", "host": "Si", "guest": "Tm", "share": 0.2, "nitrogen": 0}, "what": "one cell of amorphous Si₀.₈Tm₀.₂O₁.₉", "formula": "Tm8O76Si32", "method": "Quenched from the melt with the learned potential PET-MAD, which also gave the vibrations, and relaxed with its cell in r²SCAN (our DFT code). The gap with vibrations is from one snapshot, so its difference from the gap at rest is noisy. A gap is at Γ. It passes over one filled level for every 20 anions, and up to as many empty ones that are spread over fewer than ten atoms. The optical permittivity is from r²SCAN in VASP.", "check_against_measurements": {"summary": "Barriers for holes were compared with 18 photoemission values from three groups, mostly of simple oxides on GaN. A change of insulator within one group's values was 0.63 eV off, against 1.03 eV for predicting no change, but among the metal oxides alone it was hardly better than predicting no change. Barriers for electrons failed the same check (1.6 eV off, no better than no change), and oxynitrides, the interface's own dipole and the other properties are unchecked.", "properties": {"barrier for holes": {"bar": "missed, with an error in a change of 0.63 eV, where 0.5 was allowed and predicting no change gives 1.03", "least_change_taken_as_resolved": "0.65 eV"}}, "failed": {"barrier for electrons": "an error in a change of 1.63 eV, against a bar of 0.50 and 1.60 for predicting no change"}}, "known_limit": "Against 12 measured cases on GaN and SiC, ten of this method's conduction edges were within about 0.8 eV, as often high as low. MgO's was about 3 eV too low, and that of an oxide of Al and Ti 1.5 eV too high. So a change in the barrier for electrons between insulators was no better than predicting none. Where our DFT code holds a lanthanide's 4f shell in the core, it uses pslibrary's PAW files with an added f projector. That projector was set by agreement with VASP, so a repeat in VASP isn't wholly independent.", "caveats": ["The learned potential treated Tm as Lu. DFT has Tm with its 4f shell in the core, so the edges leave out any 4f levels.", "By our own rule, a cell is partly crystallised if its cations' strongest Bragg peak is over half a perfect crystal's. Glassy ones have 0.15 to 0.4 of it, and some lie between.", "The hybrid's gaps of these glasses can miss those of real films by about 2 eV either way. Silica's is 9.9 eV against a measured 8.9 (Afanas'ev and Stesmans, 2000), and MgO's barriers on GaN are 2.3 eV for holes and 0.1 for electrons, against a measured 1.2 and 2.8 (Supardan and colleagues, 2019)."], "quench_ps": 13.8, "partly_crystallised": false, "density_g_cm3": 3.179, "optical_permittivity_zz": 2.27, "gap_ev": {"r2scan": 4.881, "hse06": 5.935, "dielectric_dependent_pbe0": 8.603, "dielectric_dependent_pbe0_with_vibrations": 8.582}, "cations": {"Si": {"anions_around": 4.0, "median_bond_angstrom": 1.623}, "Tm": {"anions_around": 6.0, "median_bond_angstrom": 2.256}}, "largest_force_left_ev_angstrom": 0.071, "structure_from_learned_potential": {"lattice_angstrom": [[12.161, 0.0, 0.0], [0.0, 12.161, 0.0], [0.0, 0.0, 12.161]], "sites_fractional": [["O", 0.0174, 0.9802, 0.0611], ["Si", 0.4506, 0.2219, 0.7071], ["O", 0.4458, 0.2061, 0.837], ["O", 0.7164, 0.0474, 0.362], ["Si", 0.0114, 0.3842, 0.7292], ["O", 0.6669, 0.0873, 0.8414], ["Tm", 0.0907, 0.0169, 0.2349], ["O", 0.0433, 0.881, 0.5819], ["Si", 0.4873, 0.8491, 0.7857], ["O", 0.4385, 0.3762, 0.9609], ["O", 0.3757, 0.167, 0.0244], ["Si", 0.4078, 0.7134, 0.9667], ["O", 0.2143, 0.106, 0.1533], ["Tm", 0.8747, 0.8889, 0.1166], ["O", 0.0937, 0.2586, 0.4009], ["O", 0.1974, 0.6784, 0.225], ["Si", 0.3142, 0.4367, 0.6301], ["Si", 0.5915, 0.62, 0.4201], ["O", 0.497, 0.5327, 0.3662], ["Tm", 0.7149, 0.556, 0.1628], ["O", 0.4025, 0.1137, 0.6457], ["O", 0.6715, 0.539, 0.4829], ["O", 0.4065, 0.9977, 0.1702], ["O", 0.2753, 0.7193, 0.9588], ["O", 0.4439, 0.8083, 0.0528], ["Tm", 0.1678, 0.7907, 0.514], ["O", 0.3417, 0.7805, 0.4748], ["O", 0.2722, 0.9623, 0.5472], ["Si", 0.2029, 0.5045, 0.8296], ["O", 0.5608, 0.9892, 0.015], ["O", 0.5461, 0.7119, 0.4983], ["Si", 0.6766, 0.7872, 0.2329], ["O", 0.4227, 0.3441, 0.3984], ["O", 0.0298, 0.4594, 0.423], ["O", 0.9691, 0.3217, 0.0263], ["O", 0.1975, 0.0776, 0.3648], ["O", 0.122, 0.6284, 0.5275], ["Si", 0.8005, 0.3488, 0.2423], ["Tm", 0.3306, 0.9557, 0.3832], ["O", 0.1341, 0.6199, 0.8278], ["O", 0.4148, 0.1103, 0.4172], ["Si", 0.0913, 0.5026, 0.5366], ["Si", 0.9904, 0.4207, 0.1124], ["O", 0.4435, 0.5918, 0.0061], ["Si", 0.3734, 0.4766, 0.0165], ["Si", 0.2775, 0.0705, 0.6223], ["Tm", 0.5897, 0.0595, 0.4711], ["O", 0.8659, 0.4491, 0.1687], ["O", 0.7497, 0.2637, 0.1556], ["O", 0.6412, 0.6742, 0.3031], ["O", 0.1264, 0.401, 0.7968], ["Si", 0.8988, 0.2948, 0.9148], ["O", 0.7366, 0.7291, 0.1289], ["O", 0.9978, 0.2622, 0.673], ["Si", 0.6749, 0.1331, 0.7147], ["Si", 0.0167, 0.35, 0.3505], ["O", 0.6061, 0.8867, 0.8307], ["O", 0.0794, 0.7994, 0.9531], ["O", 0.9111, 0.0063, 0.2601], ["O", 0.6587, 0.0406, 0.6245], ["Si", 0.6584, 0.9758, 0.9191], ["Si", 0.9665, 0.9821, 0.557], ["O", 0.3411, 0.4564, 0.1404], ["Si", 0.3427, 0.1204, 0.1432], ["Si", 0.685, 0.3102, 0.0434], ["O", 0.581, 0.2328, 0.0176], ["O", 0.3002, 0.5127, 0.7378], ["O", 0.2075, 0.169, 0.5651], ["O", 0.21, 0.9707, 0.9412], ["O", 0.4754, 0.8331, 0.6548], ["O", 0.7752, 0.855, 0.2907], ["O", 0.9175, 0.3922, 0.8244], ["O", 0.2645, 0.4946, 0.3577], ["Si", 0.4496, 0.2181, 0.3501], ["Si", 0.2592, 0.9441, 0.8207], ["O", 0.935, 0.1788, 0.8576], ["O", 0.0025, 0.4769, 0.6353], ["O", 0.889, 0.308, 0.3327], ["O", 0.3918, 0.9356, 0.8245], ["O", 0.1579, 0.8614, 0.3398], ["Si", 0.1293, 0.7871, 0.2263], ["O", 0.9356, 0.0465, 0.6721], ["Si", 0.4971, 0.9181, 0.1062], ["Si", 0.3791, 0.474, 0.4086], ["O", 0.2087, 0.8238, 0.7814], ["Si", 0.1711, 0.7366, 0.8777], ["O", 0.1829, 0.8792, 0.1363], ["Si", 0.121, 0.9104, 0.0189], ["O", 0.5757, 0.8685, 0.2048], ["O", 0.5816, 0.2232, 0.3786], ["O", 0.393, 0.4973, 0.5403], ["O", 0.8665, 0.9427, 0.4754], ["Si", 0.9164, 0.1671, 0.7238], ["O", 0.3803, 0.3257, 0.6633], ["O", 0.7706, 0.2933, 0.9439], ["Si", 0.8201, 0.9713, 0.3531], ["O", 0.0004, 0.7935, 0.1999], ["O", 0.6569, 0.4387, 0.0604], ["O", 0.1959, 0.421, 0.57], ["O", 0.2585, 0.4879, 0.9473], ["Tm", 0.6061, 0.3884, 0.4332], ["O", 0.7041, 0.4244, 0.2938], ["O", 0.7895, 0.2009, 0.6997], ["Si", 0.4609, 0.2458, 0.962], ["O", 0.4018, 0.2084, 0.2277], ["O", 0.4974, 0.9138, 0.4494], ["Si", 0.1333, 0.146, 0.4576], ["O", 0.5814, 0.2305, 0.6783], ["O", 0.0589, 0.5233, 0.0793], ["O", 0.7664, 0.9406, 0.9853], ["Tm", 0.1952, 0.5145, 0.2005], ["O", 0.46, 0.733, 0.8463], ["O", 0.0219, 0.0789, 0.4815], ["Si", 0.4611, 0.8097, 0.5246], ["O", 0.059, 0.3751, 0.224], ["O", 0.2223, 0.042, 0.7403]]}, "structure_after_r2scan": {"lattice_angstrom": [[12.324, -0.258, -0.393], [-0.258, 12.338, 0.078], [-0.393, 0.078, 11.926]], "sites_fractional": [["O", 0.0265, 0.9599, 0.0478], ["Si", 0.4479, 0.2287, 0.7077], ["O", 0.4403, 0.2153, 0.8396], ["O", 0.7205, 0.0417, 0.3389], ["Si", 0.0092, 0.3816, 0.7364], ["O", 0.6686, 0.091, 0.8336], ["Tm", 0.0916, 0.0012, 0.2299], ["O", 0.0468, 0.9063, 0.5828], ["Si", 0.4861, 0.8475, 0.7741], ["O", 0.428, 0.3746, 0.9751], ["O", 0.3656, 0.1626, 0.0246], ["Si", 0.4158, 0.7128, 0.9583], ["O", 0.2555, 0.0634, 0.1953], ["Tm", 0.8746, 0.88, 0.108], ["O", 0.0988, 0.2724, 0.4099], ["O", 0.1814, 0.6667, 0.2472], ["Si", 0.3158, 0.4405, 0.635], ["Si", 0.5869, 0.624, 0.4165], ["O", 0.4961, 0.5286, 0.3671], ["Tm", 0.7147, 0.555, 0.1632], ["O", 0.3973, 0.1195, 0.6497], ["O", 0.67, 0.5527, 0.4885], ["O", 0.4421, 0.0009, 0.1623], ["O", 0.2843, 0.7147, 0.9499], ["O", 0.4537, 0.8104, 0.0431], ["Tm", 0.1656, 0.8034, 0.5342], ["O", 0.3265, 0.7866, 0.468], ["O", 0.2715, 0.9665, 0.5496], ["Si", 0.208, 0.4985, 0.8358], ["O", 0.5749, 0.9885, 0.004], ["O", 0.5328, 0.7174, 0.4781], ["Si", 0.6844, 0.7813, 0.2307], ["O", 0.4314, 0.3427, 0.4068], ["O", 0.0303, 0.4705, 0.4263], ["O", 0.9559, 0.3202, 0.0358], ["O", 0.1636, 0.077, 0.3764], ["O", 0.1188, 0.6375, 0.5461], ["Si", 0.8025, 0.354, 0.2475], ["Tm", 0.3146, 0.9676, 0.3792], ["O", 0.1414, 0.6098, 0.8168], ["O", 0.415, 0.1144, 0.4127], ["Si", 0.0895, 0.5113, 0.5471], ["Si", 0.9836, 0.4252, 0.1138], ["O", 0.4532, 0.5938, 0.0007], ["Si", 0.3817, 0.4815, 0.0265], ["Si", 0.2737, 0.0719, 0.627], ["Tm", 0.5942, 0.0545, 0.4449], ["O", 0.8651, 0.4537, 0.1706], ["O", 0.7476, 0.2685, 0.1592], ["O", 0.6398, 0.6703, 0.2973], ["O", 0.1267, 0.3956, 0.8072], ["Si", 0.8855, 0.2958, 0.9173], ["O", 0.74, 0.7271, 0.1263], ["O", 0.9921, 0.2605, 0.683], ["Si", 0.6668, 0.1412, 0.7061], ["Si", 0.0218, 0.3606, 0.3564], ["O", 0.606, 0.8899, 0.8172], ["O", 0.0859, 0.7806, 0.9397], ["O", 0.9152, 0.9974, 0.2539], ["O", 0.6427, 0.0531, 0.6114], ["Si", 0.6633, 0.9774, 0.907], ["Si", 0.9599, 0.9966, 0.5642], ["O", 0.3618, 0.4758, 0.1553], ["Si", 0.3668, 0.1091, 0.1489], ["Si", 0.6801, 0.3117, 0.0431], ["O", 0.5732, 0.2336, 0.0234], ["O", 0.309, 0.5032, 0.7532], ["O", 0.2013, 0.168, 0.5735], ["O", 0.2203, 0.9484, 0.943], ["O", 0.4733, 0.8318, 0.6411], ["O", 0.7844, 0.8456, 0.2964], ["O", 0.9159, 0.3906, 0.8265], ["O", 0.265, 0.4738, 0.3524], ["Si", 0.4566, 0.2237, 0.3538], ["Si", 0.263, 0.9344, 0.8186], ["O", 0.9152, 0.1803, 0.8651], ["O", 0.0017, 0.4738, 0.64], ["O", 0.8947, 0.3133, 0.3377], ["O", 0.3934, 0.9269, 0.816], ["O", 0.1501, 0.8613, 0.341], ["Si", 0.1235, 0.7765, 0.2326], ["O", 0.9225, 0.047, 0.6828], ["Si", 0.5152, 0.9182, 0.0972], ["Si", 0.381, 0.4672, 0.4094], ["O", 0.208, 0.8167, 0.7677], ["Si", 0.1763, 0.7269, 0.8666], ["O", 0.1835, 0.8559, 0.1361], ["Si", 0.1255, 0.8883, 0.0132], ["O", 0.5931, 0.8657, 0.1977], ["O", 0.588, 0.2287, 0.3871], ["O", 0.3913, 0.5001, 0.5426], ["O", 0.8622, 0.9495, 0.4767], ["Si", 0.9055, 0.1678, 0.7274], ["O", 0.3784, 0.3293, 0.6606], ["O", 0.7587, 0.2996, 0.9409], ["Si", 0.8232, 0.9692, 0.3456], ["O", 0.9969, 0.7856, 0.1948], ["O", 0.6539, 0.4374, 0.0585], ["O", 0.193, 0.4328, 0.5786], ["O", 0.2586, 0.4912, 0.9638], ["Tm", 0.6149, 0.3959, 0.4421], ["O", 0.7123, 0.4267, 0.3011], ["O", 0.7833, 0.2052, 0.6881], ["Si", 0.4511, 0.2475, 0.9686], ["O", 0.4222, 0.2125, 0.2221], ["O", 0.4841, 0.9161, 0.4319], ["Si", 0.1161, 0.1546, 0.4656], ["O", 0.5768, 0.239, 0.6826], ["O", 0.0535, 0.5223, 0.0694], ["O", 0.7725, 0.9396, 0.9721], ["Tm", 0.2018, 0.5152, 0.1887], ["O", 0.462, 0.7315, 0.8359], ["O", 0.9992, 0.107, 0.4982], ["Si", 0.4513, 0.8113, 0.5078], ["O", 0.0587, 0.3849, 0.2276], ["O", 0.2239, 0.0366, 0.7455]]}, "run_times": ["r²SCAN and HSE06 on the channel's crystal in our DFT code (8 atoms): 8 s on 16 vCPUs (Intel Xeon).", "melt, quench and vibrations of the glass with PET-MAD, 6 runs (116 atoms): 1,670 to 2,416 s each on 4 vCPUs (AMD EPYC, Intel Xeon).", "r²SCAN relaxation of the glass in our DFT code, 6 runs (116 atoms): 146 to 759 s each on 16 vCPUs (AMD EPYC, Intel Xeon).", "levels of the glass in our DFT code, once with HSE06 and twice with dielectric-dependent PBE0, 6 runs (116 atoms): 254 to 1,258 s each on 16 vCPUs (AMD EPYC, Intel Xeon).", "melt and quench of the insulator on the channel with PET-MAD, 10 runs (296 atoms): 1,083 to 3,422 s each on 16 vCPUs (AMD EPYC).", "r²SCAN relaxation of the stack in our DFT code, 10 runs (392 atoms): 172 to 1,094 s each on 16 vCPUs (AMD EPYC, Intel Xeon)."]}